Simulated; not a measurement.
{"formula": "ZnFe3(P2O7)2", "space_group": "P2_1/c", "property": "relaxed structure and formation energy", "method": {"name": "r²SCAN+U (U = 2.5 eV on Fe)", "program": "dft", "known_error": "On oxides and halides with a U in our tests, it missed measured formation enthalpies by 0.03 eV per atom and volumes by 1% on average. Its competing phases and elements may have used any of our builds. Put on one zero, their energies agreed within 0.13 meV per atom in nine of ten, but about one magnetic run in fifty ended in another state."}, "notes": ["The hull is built from a list of measured and predicted phases of these elements, in the same method. Most of those were relaxed by a learned potential and then loosely by DFT, which in a few left the potential's cell as it was.", "The energies of the metals with a U, and of O₂, F₂ and Cl₂, each have a shift that is fitted to measured formation enthalpies.", "A label such as Fe1 counts that element's sites, in the structure's order.", "The formation energy is relative to hcp Zn, Fe's fitted energy, black P (measured enthalpies usually start from red P or else from white P, which lies higher) and O₂'s fitted energy.", "In our tests on oxides, the gap in r²SCAN with a U missed measured ones by 0.5 eV on average, and was about as often too wide as too narrow.", "r²SCAN+U can choose the wrong magnetic order, or give one to a crystal that really has none."], "caution": "Some of these results are doubtful; see the notes after them.", "structure": {"cell": {"a": 7.194, "b": 7.413, "c": 9.64, "beta": 112.11}, "sites": [["Zn", "2a", 0, 0, 0], ["Fe", "2b", 0.5, 0, 0], ["Fe", "4e", 0.3145, 0.1325, 0.4837], ["P", "4e", 0.076, 0.0874, 0.7013], ["P", "4e", 0.3568, 0.7036, 0.1871], ["O", "4e", 0.1324, 0.2337, 0.6141], ["O", "4e", 0.1428, 0.5525, 0.8396], ["O", "4e", 0.1515, 0.6023, 0.161], ["O", "4e", 0.1838, 0.1092, 0.8735], ["O", "4e", 0.2933, 0.6175, 0.6053], ["O", "4e", 0.4725, 0.5882, 0.1178], ["O", "4e", 0.4638, 0.71, 0.3581]], "relaxed_in": "r²SCAN+U (U = 2.5 eV on Fe)", "before_relaxation": {"source": "a calculated one from the Materials Project", "space_group": "P2_1/c", "cell": {"a": 7.26, "b": 7.76, "c": 9.595, "beta": 110.66}, "sites": [["Zn", "2a", 0, 0, 0], ["Fe", "2b", 0.5, 0, 0], ["Fe", "4e", 0.3147, 0.1304, 0.4857], ["P", "4e", 0.079, 0.0684, 0.7069], ["P", "4e", 0.3637, 0.7059, 0.1889], ["O", "4e", 0.1323, 0.2053, 0.6131], ["O", "4e", 0.1364, 0.5309, 0.8262], ["O", "4e", 0.1577, 0.6166, 0.172], ["O", "4e", 0.1843, 0.1002, 0.8798], ["O", "4e", 0.3065, 0.621, 0.6073], ["O", "4e", 0.4684, 0.5883, 0.1128], ["O", "4e", 0.4738, 0.7112, 0.3594]]}}, "values": {"formation_energy_eV_per_atom": -2.193, "energy_above_hull_meV_per_atom": 50, "band_gap_eV": 2.59, "gap_is_direct": true, "least_direct_gap_eV": 2.59, "density_g_per_cm3": 4.05, "volume_Å3_per_atom": 10.82, "magnetic_order": "ferrimagnetic", "kind_of_order_is_decided_in_this_method": false, "net_moment_μB_per_formula_unit": 4.0, "dimensions_of_bonding": 3, "is_polar": false, "nearest_neighbours_Å": {"P–O": 1.49, "Fe–O": 2.01, "Zn–O": 2.15}, "neighbours": {"Zn": "6 O (2 at 2.15, 2 at 2.26 and 2 at 2.29 Å) [ZnO₆ octahedron, angles 74 to 106°]", "Fe1": "6 O (2 at 2.02, 2 at 2.27 and 2 at 2.29 Å) [FeO₆ octahedron, uneven bonds, angles 72 to 108°]", "Fe2": "6 O at 2.01 to 2.26 Å [FeO₆ octahedron, uneven bonds, angles 76 to 106°]", "P1 and P2": "4 O at 1.49 to 1.61 Å", "O1 and O5": "1 P at 1.52 Å, 1 Fe at 2.26 to 2.27 Å and 1 Zn at 2.15 to 2.29 Å", "O2": "1 P at 1.49 Å and 1 Fe at 2.01 Å (P–O–Fe 128°)", "O3": "2 P at 1.59 and 1.61 Å (139° apart)", "O4": "1 P at 1.55 Å, 2 Fe at 2.22 and 2.29 Å and 1 Zn at 2.26 Å", "O6 and O7": "1 P at 1.51 to 1.54 Å and 2 Fe at 2.02 to 2.13 Å"}, "shortest_distances_of_other_pairs_Å": {"Fe–Fe": 3.01, "Zn–Fe": 3.58}, "lowest_mixture_of_other_formulas": [{"formula": "Fe2P2O7", "space_group": "P2_1/c", "share_of_atoms": 0.75, "formation_energy_eV_per_atom": -2.231, "structure_is_from": "the Materials Project"}, {"formula": "Zn2P2O7", "space_group": "Pbcm", "share_of_atoms": 0.25, "formation_energy_eV_per_atom": -2.282, "structure_is_from": "the Materials Project"}], "energy_above_that_mixture_meV_per_atom": 50}, "notes_on_the_results": {"notes": ["DFT reaches this structure both by itself and after a learned potential has taken the relaxation's first steps. No distortion of lower symmetry was looked for, except any that an order of spins or orbitals brings, so the crystal may be unstable against one.", "Through its 6 O, Zn shares edges with 4 Fe, and corners with 6 P. Through its 6 O, Fe1 shares edges with 2 Zn and 2 Fe, and corners with 6 P. Through its 6 O, Fe2 shares edges with 1 Zn and 2 Fe, and corners with 6 P. Through its 4 O, P1 shares corners with 2 Zn, 4 Fe and 1 P (P–O–P 139°). Through its 4 O, P2 shares corners with 1 Zn, 5 Fe and 1 P (P–O–P 139°).", "The Zn₂P₂O₇ in the mixture lies 3 meV per atom below a measured form, which is in space group C2/c (COD 2310787).", "No other structure of this formula was found to lie lower.", "The magnetic order is undecided, since the lowest states are too close to rank with confidence.", "Occupations of the d shells' natural orbitals, out of 1 for each spin, with U = 2.5 eV on Fe: Fe1, majority 1.00 × 4, 0.99 and minority 0.98, 0.12, 0.06, 0.04, 0.02; Fe2, majority 1.00 × 3, 0.99 × 2 and minority 0.99, 0.11, 0.07, 0.03 × 2.", "The electrons with a U may settle in several states, and this is the lowest that a search found in this cell.", "The band gap is direct, at Γ. Both edges of the gap belong to the minority spin. The valence bands are as high at a point near k = (0, 0.33, 0), to within 0.01 eV. Here k is in the reciprocal axes of the conventional cell."]}, "run_times": {"relaxation_and_ground_state": ["The learned potential PET-OMat, first guess at the structure, which DFT may not use (44 atoms): 12 s on 4 vCPUs (Intel Xeon).", "r²SCAN+U single point, 5 runs (44 atoms, spin-polarised): from 34 s (18 k-points, light settings) to 2.7 min (24 k-points) on 4 vCPUs, summing to 7.0 min.", "r²SCAN+U single point, 2 runs (44 atoms, 24 k-points): 8 s (light settings) and 25 s (spin-polarised) on 16 vCPUs (AMD EPYC).", "r²SCAN+U search for the lowest filling of the orbitals, 3 runs (44 atoms, 6 k-points, spin-polarised, light settings): 3.3 to 7.2 min each on 4 vCPUs, summing to 15 min.", "r²SCAN+U relaxation (44 atoms, 24 k-points, spin-polarised, 13 steps): 1.9 min on 16 vCPUs (AMD EPYC).", "r²SCAN+U relaxation, 2 runs (spin-polarised): 11 s (44 atoms, 24 k-points, 9 steps) and 31 s (88 atoms, 50 k-points, 14 steps) on one H100 GPU.", "r²SCAN+U relaxation (44 atoms, 18 k-points, spin-polarised, 8 steps): 2.5 min on 4 vCPUs (Intel Xeon 6975P-C).", "r²SCAN+U single point, 19 runs (spin-polarised, light settings): from 3.7 min (44 atoms, 24 k-points) to 8.3 min (88 atoms, 12 k-points) on 16 vCPUs (AMD EPYC), summing to 99 min.", "r²SCAN+U single point, 2 runs (44 atoms, spin-polarised): 6.8 min (100 k-points) and 8.5 min (90 k-points) on 32 vCPUs (AMD EPYC).", "r²SCAN+U single point, 3 runs (spin-polarised): from 25 s (44 atoms, 18 k-points, light settings) to 95 s (44 atoms, 100 k-points) on one H100 GPU, summing to 3.1 min.", "r²SCAN+U single point, with its SCF unconverged (44 atoms, 100 k-points, spin-polarised): 6.0 min on 16 vCPUs (AMD EPYC).", "r²SCAN+U single point with band energies (44 atoms, 100 k-points, bands at 75 k-points, spin-polarised): 79 s on 16 vCPUs (AMD EPYC).", "r²SCAN+U single point with band energies (44 atoms, 100 k-points, bands at 15 k-points, spin-polarised): 2.1 min on 4 vCPUs (Intel Xeon 6975P-C).", "Together these used 39 vCPU-hours and 3.8 min of an H100."]}}